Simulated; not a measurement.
{"formula": "Sc5Si3", "space_group": "P6_3/mcm", "property": "phonon spectrum", "method": {"name": "harmonic phonons by finite displacements in r²SCAN", "program": "The DFT code for the forces and phonopy 4.13 for the interpolation, with our own scripts for the force constants and sums", "known_error": "In our tests on crystals that r²SCAN makes metals without moments, the entropy at 298 K was typically 2% from the measured one and at worst 13% too low (13 crystals), the highest optical frequency at Γ, without any longitudinal shift, typically 4% and at worst 14% (14), and the zone's boundary wasn't tested."}, "notes": ["The force constants are from frozen waves at 4 distinct wavevectors, on a superlattice that is at least 11 Å across.", "The electrons are smeared by 0.15 eV, which weakens any anomaly that comes from the Fermi surface.", "The sums over the modes are given whether or not the crystal survives to each temperature, and leave out anharmonicity, thermal expansion and the electrons' part.", "The k-points can move a metal's low modes far: in our tests a denser mesh raised one by half in one metal, and made a large imaginary one real in another.", "An instability that the Fermi surface causes between the calculated wavevectors could be missed, as could a weak one to a uniform strain.", "The Debye temperature is that of a Debye spectrum with the same mean frequency, and can lie far from the usual one, which rests on the sound waves.", "The dispersion's lines are in the reciprocal axes of the conventional cell, and run from Γ up to the wave that doubles the primitive cell. A point with * is interpolated, which is least sure for the lowest branches, and can make a real mode imaginary."], "caution": "The crystal's structure or ground state is in some doubt; see the notes after the results.", "values": {"has_imaginary_modes": false, "highest_frequency_cm-1": 348, "optical_frequencies_at_gamma_cm-1": [45, 45, 138, 138, 154, 154, 154, 167, 167, 168, 168, 184, 184, 190, 190, 192, 200, 202, 206, 210, 213, 220, 224, 224, 233, 233, 243, 243, 259, 259, 266, 287, 287, 297, 311, 311, 311, 314, 314, 323, 323, 330, 330, 332, 348], "frequencies_at_zone_boundary_cm-1": {"M": [63, 99, 108, 112, 112, 117, 136, 142, 156, 162, 162, 162, 164, 170, 181, 182, 184, 185, 190, 192, 195, 198, 202, 203, 207, 209, 210, 230, 234, 238, 245, 253, 255, 262, 285, 294, 297, 299, 303, 311, 321, 323, 324, 326, 331, 338, 340, 342], "L": [111, 111, 119, 119, 131, 131, 149, 149, 152, 152, 158, 158, 162, 162, 174, 174, 185, 185, 196, 196, 198, 198, 206, 206, 224, 224, 224, 224, 231, 231, 252, 252, 265, 265, 274, 274, 297, 297, 305, 305, 322, 322, 327, 327, 335, 335, 336, 336], "A": [117, 117, 117, 117, 125, 125, 125, 125, 149, 149, 149, 149, 151, 151, 182, 182, 182, 182, 188, 188, 208, 208, 218, 218, 233, 233, 233, 233, 246, 246, 248, 248, 248, 248, 270, 270, 303, 303, 317, 317, 317, 317, 323, 323, 323, 323, 342, 342]}, "dispersion_cm-1": {"(ζ, 0, 0)": {"ζ = 0": [0, 0, 0, 45, 45, 138, 138, 154, 154, 154, 167, 167, 168, 168, 184, 184, 191, 191, 192, 200, 202, 206, 210, 213, 220, 224, 224, 233, 233, 243, 243, 259, 259, 266, 287, 287, 297, 311, 311, 311, 314, 314, 323, 323, 330, 330, 332, 348], "ζ = 1/4*": [55, 56, 60, 77, 96, 131, 137, 151, 156, 158, 164, 168, 171, 171, 174, 177, 179, 187, 196, 196, 197, 203, 208, 211, 212, 221, 224, 230, 231, 238, 246, 256, 258, 264, 286, 288, 300, 300, 303, 317, 318, 319, 323, 329, 329, 332, 335, 345], "ζ = 1/2": [63, 99, 108, 112, 112, 117, 136, 142, 156, 162, 162, 162, 164, 170, 181, 182, 184, 185, 190, 192, 195, 198, 202, 203, 207, 209, 210, 230, 234, 238, 245, 253, 255, 262, 285, 294, 297, 299, 303, 311, 321, 323, 324, 326, 331, 338, 340, 342]}, "(ζ, ζ, 0)": {"ζ = 0": [0, 0, 0, 45, 45, 138, 138, 154, 154, 154, 167, 167, 168, 168, 184, 184, 191, 191, 192, 200, 202, 206, 210, 213, 220, 224, 224, 233, 233, 243, 243, 259, 259, 266, 287, 287, 297, 311, 311, 311, 314, 314, 323, 323, 330, 330, 332, 348], "ζ = 1/3*": [73, 112, 112, 116, 122, 122, 127, 127, 128, 159, 159, 173, 173, 180, 183, 183, 186, 186, 189, 194, 201, 206, 206, 206, 210, 211, 211, 211, 222, 236, 236, 253, 253, 263, 289, 289, 297, 306, 312, 312, 314, 314, 319, 334, 335, 335, 341, 341], "ζ = 1/2": [63, 99, 108, 112, 112, 117, 136, 142, 156, 162, 162, 162, 164, 170, 181, 182, 184, 185, 190, 192, 195, 198, 202, 203, 207, 209, 210, 230, 234, 238, 245, 253, 255, 262, 285, 294, 297, 299, 303, 311, 321, 323, 324, 326, 331, 338, 340, 342]}, "(0, 0, ζ)": {"ζ = 0": [0, 0, 0, 45, 45, 138, 138, 154, 154, 154, 167, 167, 168, 168, 184, 184, 191, 191, 192, 200, 202, 206, 210, 213, 220, 224, 224, 233, 233, 243, 243, 259, 259, 266, 287, 287, 297, 311, 311, 311, 314, 314, 323, 323, 330, 330, 332, 348], "ζ = 1/4*": [65, 65, 79, 79, 91, 140, 140, 146, 146, 156, 156, 163, 165, 165, 180, 180, 181, 188, 188, 204, 205, 211, 213, 214, 220, 228, 228, 234, 234, 244, 244, 255, 255, 265, 275, 282, 299, 307, 313, 313, 316, 316, 323, 323, 327, 327, 336, 347], "ζ = 1/2": [117, 117, 117, 117, 125, 125, 125, 125, 149, 149, 149, 149, 151, 151, 182, 182, 182, 182, 188, 188, 208, 208, 218, 218, 233, 233, 233, 233, 246, 246, 248, 248, 248, 248, 270, 270, 303, 303, 317, 317, 317, 317, 323, 323, 323, 323, 342, 342]}}, "density_of_states": {"bin_width_cm-1": 20, "percent_of_modes": [0, 0, 0, 1, 2, 5, 6, 8, 10, 10, 10, 8, 7, 4, 5, 9, 12, 2]}, "mean_frequency_cm-1": 221, "mean_frequency_by_element_cm-1": {"Sc": 198, "Si": 258}, "debye_temperature_of_the_mean_frequency_K": 423, "widest_gap_cm-1": 0, "zero_point_energy_meV_per_atom": 41.0, "vibrational_free_energy_meV_per_atom": {"50 K": 41, "100 K": 39, "200 K": 26, "298 K": 4, "600 K": -107, "1000 K": -312}, "vibrational_entropy_J_per_K_mol_atoms": {"50 K": 1.2, "100 K": 6.3, "200 K": 17.7, "298 K": 26.3, "600 K": 42.8, "1000 K": 55.3}, "isochoric_heat_capacity_J_per_K_mol_atoms": {"50 K": 3.5, "100 K": 12.0, "200 K": 20.1, "298 K": 22.5, "600 K": 24.3, "1000 K": 24.7}, "isochoric_specific_heat_at_298_K_J_per_g_K": 0.583, "mean_on_site_force_constant_N_per_m": {"Sc": 115, "Si": 119}, "rms_displacement_along_one_axis_at_298_K_Å": {"Sc": 0.08, "Si": 0.083}, "rms_displacement_along_one_axis_at_0_K_Å": {"Sc": 0.046, "Si": 0.052}, "rms_displacement_by_axis_at_298_K_Å": {"Sc": {"c": 0.081, "perpendicular to c": 0.079}, "Si": {"c": 0.104, "perpendicular to c": 0.07}}}, "structure": {"cell": {"a": 7.888, "c": 5.834}, "sites": [["Sc", "4d", "1/3", "2/3", 0], ["Sc", "6g", 0.242, 0, 0.25], ["Si", "6g", 0.6057, 0, 0.25]], "relaxed_in": "r²SCAN", "starting_structure": "a calculated one from the Materials Project"}, "ground_state": {"method": "r²SCAN", "program": "dft", "energy_above_hull_meV_per_atom": 0, "magnetic_order": "none"}, "notes_on_the_results": {"notes": ["The zone's boundary is listed only where a wave doubles the cell. The softest mode there has 61% of its kinetic energy on Sc and 39% on Si.", "The spectrum has no gap wider than 6 cm⁻¹.", "The remaining notes are on the crystal's structure and ground state.", "Learned potentials relaxed some other structures of this formula and put them higher, and DFT didn't calculate them, so one may still be lower."]}, "run_times": {"this_property": ["r²SCAN single point (16 atoms, 288 k-points): 10 s on 4 vCPUs (AMD EPYC).", "r²SCAN single point, 24 runs: from 21 s (16 atoms, 288 k-points) to 2.4 min (32 atoms, 144 k-points) on 16 vCPUs, summing to 28 min.", "phonopy, phonon spectrum and thermal properties from given force constants (16 atoms): 2 s on 4 vCPUs (Intel Xeon).", "phonopy, phonon density of states from given force constants (16 atoms): 1 s on 4 vCPUs (Intel Xeon).", "phonopy, phonon dispersion from given force constants (16 atoms): 1 s on 4 vCPUs (Intel Xeon).", "Together these used 7.6 vCPU-hours."]}}